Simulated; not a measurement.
{"formula": "YCu2Al4", "space_group": "Pnma", "property": "relaxed structure and formation energy", "method": {"name": "r²SCAN", "program": "dft", "known_error": "On alloys and other crystals with few anions or none in our tests, it missed measured formation enthalpies by 0.05 eV per atom and volumes by 1.5% on average. Its competing phases and elements may have used any of our builds. Put on one zero, their energies agreed within 0.13 meV per atom in nine of ten, but about one magnetic run in fifty ended in another state."}, "notes": ["The hull is built from a list of measured and predicted phases of these elements, in the same method. Most of those were relaxed by a learned potential and then loosely by DFT, which in a few left the potential's cell as it was.", "In our tests the cohesive energies of 22 transition metals missed by 0.4 eV per atom on average, and a compound carries its elements' errors in proportion.", "The states at the Fermi level are averaged over about 0.1 eV.", "A label such as Cu1 counts that element's sites, in the structure's order.", "The formation energy is relative to hcp Y (ferromagnetic in r²SCAN, unlike the real metal; the moments lower that metal by about 40 meV per Y atom), fcc Cu and fcc Al.", "Our list of phases has no other structure of this formula, so none was compared."], "structure": {"cell": {"a": 16.812, "b": 4.156, "c": 6.536}, "sites": [["Y", "4c", 0.1375, 0.25, 0.0095], ["Cu", "4c", 0.2199, 0.25, 0.5253], ["Cu", "4c", 0.461, 0.25, 0.7476], ["Al", "4c", 0.0731, 0.25, 0.4961], ["Al", "4c", 0.3059, 0.25, 0.2203], ["Al", "4c", 0.3138, 0.25, 0.8219], ["Al", "4c", 0.4675, 0.25, 0.3297]], "relaxed_in": "r²SCAN", "before_relaxation": {"source": "a calculated one from the Alexandria database", "space_group": "Pnma", "cell": {"a": 16.909, "b": 4.183, "c": 6.6}, "sites": [["Y", "4c", 0.1385, 0.25, 0.0109], ["Cu", "4c", 0.2194, 0.25, 0.525], ["Cu", "4c", 0.461, 0.25, 0.748], ["Al", "4c", 0.072, 0.25, 0.4939], ["Al", "4c", 0.3071, 0.25, 0.2204], ["Al", "4c", 0.3137, 0.25, 0.8219], ["Al", "4c", 0.4679, 0.25, 0.337]]}}, "values": {"formation_energy_eV_per_atom": -0.399, "energy_above_hull_meV_per_atom": 36, "cohesive_energy_eV_per_atom": 4.15, "band_gap_eV": 0.0, "states_at_fermi_level_per_eV_per_atom": 0.28, "unenhanced_sommerfeld_coefficient_mJ_per_K2_per_mol_of_atoms": 0.65, "density_g_per_cm3": 4.71, "volume_Å3_per_atom": 16.31, "magnetic_order": "none", "dimensions_of_bonding": 3, "is_polar": false, "nearest_neighbours_Å": {"Cu–Al": 2.45, "Y–Al": 2.97}, "neighbours": {"Y": "11 Al at 2.97 to 3.53 Å and 6 Cu at 3.08 to 3.46 Å", "Cu1": "7 Al at 2.46 to 2.53 Å and 2 Y at 3.17 Å", "Cu2": "7 Al at 2.45 to 2.73 Å and 2 Y at 3.08 Å", "Al1": "4 Cu (1 at 2.48, 1 at 2.52 and 2 at 2.70 Å), 9 Al at 2.77 to 3.26 Å and 2 Y at 3.36 and 3.53 Å", "Al2": "3 Cu (1 at 2.46 and 2 at 2.48 Å), 4 Al (1 at 2.61, 1 at 2.81 and 2 at 2.97 Å) and 3 Y (2 at 2.97 and 1 at 3.15 Å)", "Al3": "4 Cu (1 at 2.50, 1 at 2.52 and 2 at 2.53 Å), 5 Al (1 at 2.61, 2 at 2.97 and 2 at 3.04 Å) and 3 Y (2 at 3.03 and 1 at 3.21 Å)", "Al4": "3 Cu (2 at 2.45 and 1 at 2.73 Å), 4 Al (1 at 2.77, 1 at 2.81 and 2 at 3.09 Å) and 3 Y (2 at 2.97 and 1 at 3.04 Å)"}, "lowest_mixture_of_other_formulas": [{"formula": "YCuAl3", "space_group": "I4mm", "share_of_atoms": 0.536, "formation_energy_eV_per_atom": -0.487, "structure_is_by_analogy": true}, {"formula": "YCu5Al7", "space_group": "Imm2", "share_of_atoms": 0.464, "formation_energy_eV_per_atom": -0.376, "structure_is_from": "the Materials Project"}], "energy_above_that_mixture_meV_per_atom": 36}, "notes_on_the_results": {"notes": ["DFT reaches this structure both by itself and after a learned potential has taken the relaxation's first steps. No distortion of lower symmetry was looked for, except any that an order of spins or orbitals brings, so the crystal may be unstable against one.", "No lower state came from starting with parallel or opposed spins."]}, "run_times": {"relaxation_and_ground_state": ["The learned potential PET-MAD, first guess at the structure, which DFT may not use (28 atoms): 17 s on 4 vCPUs (Intel Xeon).", "r²SCAN single point, 2 runs (28 atoms, 24 k-points, spin-polarised): 18 to 19 s each on 4 vCPUs (AMD EPYC).", "r²SCAN single point, 12 runs: from 6 s (28 atoms, 96 k-points, light settings) to 61 s (56 atoms, 48 k-points, spin-polarised, light settings) on 16 vCPUs, summing to 4.8 min.", "r²SCAN relaxation, 2 runs (28 atoms): 18 s (30 k-points, 4 steps) and 38 s (100 k-points, 6 steps) on 16 vCPUs.", "r²SCAN single point with band energies (28 atoms, 100 k-points, bands at 126 k-points): 34 s on 16 vCPUs (Intel Xeon).", "Together these used 1.7 vCPU-hours."]}}